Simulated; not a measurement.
{"formula": "CoGa2S4", "space_group": "I-4", "property": "phonon spectrum", "method": {"name": "harmonic phonons by finite displacements in r²SCAN", "program": "The DFT code for the forces and phonopy 4.13 for the dynamical matrices, with our own scripts for the force constants, their interpolation and the sums", "known_error": "In our tests of r²SCAN on magnetic insulators, mostly with a U, the highest optical frequency at Γ, without any longitudinal shift, was typically 1% from the measured one and at worst 35% (17 crystals), and the entropy, which lacks the spins' part, up to 22% too low (4). Those tests had phonopy's usual interpolation, and not this one, which hasn't been tested against measurement. It's least sure for the softest sound waves, which it can make too stiff or too soft, and so for the displacements, above all in layers, chains or molecules."}, "notes": ["The force constants are from frozen waves at 8 distinct wavevectors, on a superlattice that is at least 10 Å across.", "Its magnetic state has less symmetry than its space group, as has any distortion that comes with it, which can split modes, and where it makes two kinds of one named point, the softer is listed.", "The LO–TO splitting is from Born charges and ε∞ found by perturbation theory with PBEsol+U, on the crystal as relaxed in PBEsol+U, with a U of 3.32 eV on Co, so the longitudinal modes and the highest frequency are less sure than the rest.", "The optical frequencies at Γ are without the shift of the longitudinal modes.", "The sums over the modes are given whether or not the crystal survives to each temperature, and leave out anharmonicity, thermal expansion and the spins' part.", "An instability between the calculated wavevectors could be missed, as could a weak one to a uniform strain.", "The Debye temperature is that of a Debye spectrum with the same mean frequency, and can lie far from the usual one, which rests on the sound waves.", "Wavevectors q are in the reciprocal axes of the conventional cell.", "The remaining notes are on the crystal's structure and ground state.", "r²SCAN can choose the wrong magnetic order, or give one to a crystal that really has none."], "caution": "The crystal's structure or ground state is in some doubt; see the notes after the results.", "structure": {"cell": {"a": 5.275, "c": 10.401}, "sites": [["Co", "2a", 0, 0, 0], ["Ga", "2b", 0, 0, 0.5], ["Ga", "2c", 0, 0.5, 0.25], ["S", "8g", 0.2452, 0.2546, 0.872]], "relaxed_in": "r²SCAN", "starting_structure": "a calculated one from the Materials Project"}, "values": {"has_imaginary_modes": false, "highest_frequency_cm-1": 384, "optical_frequencies_at_gamma_cm-1": [122, 122, 128, 142, 142, 172, 227, 273, 273, 295, 309, 329, 329, 351, 354, 354, 354, 359], "highest_longitudinal_frequency_at_gamma_cm-1": 384, "frequencies_at_zone_boundary_cm-1": {"q = (1/2, 0, 1/2)": [64, 86, 106, 112, 116, 128, 134, 147, 165, 227, 247, 274, 283, 321, 334, 340, 344, 360, 364, 366, 368], "q = (1/2, 1/2, 0)": [65, 76, 89, 90, 98, 117, 126, 153, 181, 247, 269, 275, 276, 318, 332, 334, 349, 353, 359, 362, 366], "q = (0, 0, 1)": [84, 84, 98, 98, 114, 122, 136, 136, 142, 221, 278, 278, 286, 333, 335, 336, 336, 349, 349, 373, 376]}, "dispersion_cm-1": {"(ζ, 0, 0)": {"ζ = 0": [0, 0, 0, 122, 122, 128, 142, 143, 172, 227, 273, 274, 295, 309, 329, 351, 352, 354, 354, 359, 373], "ζ = 1/4*": [49, 52, 64, 112, 126, 132, 133, 143, 173, 226, 263, 274, 289, 316, 329, 346, 349, 357, 358, 362, 372], "ζ = 1/2*": [79, 82, 88, 106, 122, 132, 139, 141, 166, 228, 247, 277, 281, 323, 330, 344, 346, 359, 362, 365, 368], "ζ = 3/4*": [84, 90, 92, 104, 113, 131, 138, 139, 151, 225, 261, 278, 284, 329, 332, 339, 348, 351, 355, 369, 371], "ζ = 1": [84, 84, 98, 98, 114, 122, 136, 136, 142, 221, 278, 278, 286, 333, 335, 336, 336, 349, 349, 373, 376]}, "(ζ, ζ, 0)": {"ζ = 0": [0, 0, 0, 122, 122, 128, 142, 143, 172, 227, 273, 274, 295, 309, 329, 351, 352, 354, 354, 359, 373], "ζ = 1/8*": [27, 38, 53, 117, 125, 129, 136, 143, 174, 226, 269, 273, 292, 313, 329, 348, 351, 352, 359, 360, 373], "ζ = 1/4*": [49, 72, 87, 102, 121, 125, 132, 142, 176, 229, 267, 272, 286, 318, 329, 346, 347, 352, 360, 362, 371], "ζ = 3/8*": [62, 86, 91, 98, 100, 117, 124, 151, 179, 239, 271, 272, 279, 319, 330, 340, 347, 355, 357, 364, 367], "ζ = 1/2": [65, 76, 89, 90, 98, 117, 126, 153, 181, 247, 269, 275, 276, 318, 332, 334, 349, 353, 359, 362, 366]}, "(0, 0, ζ)": {"ζ = 0": [0, 0, 0, 122, 122, 131, 142, 142, 181, 227, 273, 273, 298, 309, 329, 329, 354, 354, 354, 359, 384], "ζ = 1/4*": [26, 26, 38, 121, 121, 129, 140, 141, 177, 227, 274, 274, 296, 311, 330, 330, 353, 353, 356, 357, 383], "ζ = 1/2*": [50, 50, 73, 117, 117, 123, 137, 138, 167, 226, 276, 276, 290, 317, 333, 333, 351, 351, 351, 362, 382], "ζ = 3/4*": [71, 71, 104, 107, 107, 117, 136, 136, 153, 223, 278, 278, 287, 325, 335, 335, 343, 350, 350, 369, 379], "ζ = 1": [84, 84, 98, 98, 114, 122, 136, 136, 142, 221, 278, 278, 286, 333, 335, 336, 336, 349, 349, 373, 376]}}, "density_of_states": {"bin_width_cm-1": 20, "percent_of_modes": [0, 0, 2, 6, 7, 10, 10, 5, 4, 0, 0, 4, 3, 7, 4, 1, 11, 16, 10, 0]}, "mean_frequency_cm-1": 231, "mean_frequency_by_element_cm-1": {"Co": 183, "Ga": 181, "S": 268}, "debye_temperature_of_the_mean_frequency_K": 444, "widest_gap_cm-1": 35, "branch_groups": [{"branches": 9, "range_cm-1": [0, 186], "kinetic_energy_percent": {"Ga": 45, "S": 35, "Co": 20}}, {"branches": 4, "range_cm-1": [221, 298], "kinetic_energy_percent": {"S": 63, "Co": 20, "Ga": 17}}, {"branches": 8, "range_cm-1": [309, 384], "kinetic_energy_percent": {"S": 79, "Ga": 16}}], "zero_point_energy_meV_per_atom": 43.0, "vibrational_free_energy_meV_per_atom": {"50 K": 43, "100 K": 40, "200 K": 26, "298 K": 2, "600 K": -112, "1000 K": -321}, "vibrational_entropy_J_per_K_mol_atoms": {"50 K": 2.4, "100 K": 8.1, "200 K": 19.0, "298 K": 27.4, "600 K": 43.7, "1000 K": 56.2}, "isochoric_heat_capacity_J_per_K_mol_atoms": {"50 K": 5.1, "100 K": 11.8, "200 K": 19.4, "298 K": 22.1, "600 K": 24.2, "1000 K": 24.7}, "isochoric_specific_heat_at_298_K_J_per_g_K": 0.474, "mean_on_site_force_constant_N_per_m": {"Co": 146, "Ga": 181, "S": 155}, "rms_displacement_along_one_axis_at_298_K_Å": {"Co": 0.094, "Ga": 0.094, "S": 0.094}, "rms_displacement_along_one_axis_at_0_K_Å": {"Co": 0.046, "Ga": 0.043, "S": 0.051}, "rms_displacement_by_axis_at_298_K_Å": {"Co": {"c": 0.098, "perpendicular to c": 0.092}, "Ga": {"c": 0.091, "perpendicular to c": 0.095}, "S": {"c": 0.095, "perpendicular to c": 0.094}}}, "ground_state": {"method": "r²SCAN", "program": "dft", "energy_above_hull_meV_per_atom": 0, "magnetic_order": "antiferromagnetic"}, "notes_on_the_results": {"notes": ["For the interpolation, each force constant, apart from the dipoles' part, which is summed by Ewald's method, is shared among its pair's periodic images, with weights that fall as the seventh power of their distance, and the shares are then adjusted to meet Born and Huang's conditions of rotational invariance and zero stress. That leaves the modes at the superlattice's own wavevectors as they were calculated.", "The zone's boundary is listed only where a wave doubles the cell. The softest mode there has 53% of its kinetic energy on Ga, 33% on S and 14% on Co.", "The forces are those of its calculated antiferromagnetic order at 0 K.", "The dispersion's lines are in the reciprocal axes of the conventional cell, and run from Γ up to the wave that doubles the primitive cell. A point with * is interpolated, which is least sure for the lowest branches, and can make a real mode imaginary, or an imaginary one real. At ζ = 0 the longitudinal modes have their shift for that direction. The moments make some equivalent directions unlike. Each line is only one of those, and its indices don't say which.", "The remaining notes are on the crystal's structure and ground state.", "Without a U, the gap in r²SCAN of a compound with moments on an open d shell can be several times too narrow."]}, "run_times": {"this_property": ["r²SCAN single point, 190 runs (spin-polarised): from 12 s (14 atoms, 108 k-points) to 99 s (28 atoms, 54 k-points) on 16 vCPUs, summing to 1.7 h.", "PBEsol+U single point, 4 runs (14 atoms, spin-polarised): from 13 s (24 k-points, light settings) to 17 s (40 k-points) on 4 vCPUs (AMD EPYC), summing to 57 s.", "PBEsol+U single point (14 atoms, 140 k-points, spin-polarised): 18 s on 16 vCPUs (AMD EPYC).", "PBEsol+U search for the lowest filling of the orbitals, 2 runs (14 atoms, 12 k-points, spin-polarised, light settings): 12 to 14 s each on 4 vCPUs (AMD EPYC).", "PBEsol+U relaxation (14 atoms, 40 k-points, spin-polarised, 5 steps): 9 s on 16 vCPUs (AMD EPYC).", "PBEsol+U single point with band energies, 3 runs (14 atoms, 140 k-points, spin-polarised): from 17 s (bands at 15 k-points) to 34 s (bands at 142 k-points) on 16 vCPUs (AMD EPYC), summing to 77 s.", "PBEsol+U DFPT permittivity and Born charges with their ground state (14 atoms, 60 k-points, 576-point k-mesh for the field's response in a reduced basis, spin-polarised): 5.2 min on one H100 GPU.", "phonopy, phonon spectrum and thermal properties from given force constants (7 atoms): 3 s on 4 vCPUs (AMD EPYC).", "phonopy, phonon spectrum and thermal properties from given force constants (7 atoms): 16 s on 1 vCPU (Intel Xeon).", "phonopy, phonon density of states from given force constants (7 atoms): 7 s on 1 vCPU (Intel Xeon).", "phonopy, phonon dispersion from given force constants (7 atoms): 1 s on 1 vCPU (Intel Xeon).", "Together these used 28 vCPU-hours and 5.2 min of an H100."]}}